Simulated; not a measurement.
{"formula": "TiRh4Zn2Ga", "space_group": "P4/mmm", "property": "relaxed structure and formation energy", "method": {"name": "r²SCAN", "program": "dft", "known_error": "On alloys and other crystals with few anions or none in our tests, it missed measured formation enthalpies by 0.05 eV per atom and volumes by 1.5% on average. Its competing phases and elements may have used any of our builds. Put on one zero, their energies agreed within 0.13 meV per atom in nine of ten, but about one magnetic run in fifty ended in another state."}, "notes": ["A learned potential took the relaxation's first steps, and DFT finished it. No distortion of lower symmetry was looked for, except any that an order of spins or orbitals brings, so the crystal may be unstable against one.", "The hull is built from a list of measured and predicted phases of these elements, in the same method. Most of those were relaxed by a learned potential and then loosely by DFT, which in a few left the potential's cell as it was.", "In our tests the cohesive energies of 22 transition metals missed by 0.4 eV per atom on average, and a compound carries its elements' errors in proportion.", "The states at the Fermi level are averaged over about 0.1 eV.", "A label such as Zn1 counts that element's sites, in the structure's order.", "Our list of phases has no other structure of this formula, so none was compared."], "values": {"formation_energy_eV_per_atom": -0.781, "energy_above_hull_meV_per_atom": 0, "cohesive_energy_eV_per_atom": 4.81, "band_gap_eV": 0.0, "states_at_fermi_level_per_eV_per_atom": 0.21, "unenhanced_sommerfeld_coefficient_mJ_per_K2_per_mol_of_atoms": 0.5, "density_g_per_cm3": 10.1, "volume_Å3_per_atom": 13.56, "magnetic_order": "none", "dimensions_of_bonding": 3, "is_polar": false, "nearest_neighbours_Å": {"Rh–Ga": 2.59, "Rh–Zn": 2.59, "Ti–Rh": 2.61}, "neighbours": {"Ti": "8 Rh at 2.61 Å and 6 Zn (4 at 3.00 and 2 at 3.02 Å)", "Rh": "4 Zn (2 at 2.59 and 2 at 2.61 Å), 2 Ga at 2.59 Å, 2 Ti at 2.61 Å and 6 Rh (1 at 2.98, 4 at 3.00 and 1 at 3.07 Å)", "Zn1": "8 Rh at 2.59 Å, 4 Ga at 3.00 Å and 2 Ti at 3.02 Å", "Zn2": "8 Rh at 2.61 Å, 4 Ti at 3.00 Å and 2 Ga at 3.02 Å", "Ga": "8 Rh at 2.59 Å and 6 Zn (4 at 3.00 and 2 at 3.02 Å)"}, "lowest_mixture_of_other_formulas": [{"formula": "Rh2ZnGa", "space_group": "Fm-3m", "share_of_atoms": 0.5, "formation_energy_eV_per_atom": -0.676, "structure_is_from": "the Materials Project"}, {"formula": "TiRh2Zn", "space_group": "Fm-3m", "share_of_atoms": 0.5, "formation_energy_eV_per_atom": -0.856, "structure_is_from": "the Materials Project"}], "energy_above_that_mixture_meV_per_atom": -15}, "structure": {"cell": {"a": 4.236, "c": 6.047}, "sites": [["Ti", "1a", 0, 0, 0], ["Rh", "4i", 0, 0.5, 0.2535], ["Zn", "1b", 0, 0, 0.5], ["Zn", "1c", 0.5, 0.5, 0], ["Ga", "1d", 0.5, 0.5, 0.5]], "relaxed_in": "r²SCAN", "before_relaxation": {"source": "a calculated one from the Open Quantum Materials Database", "space_group": "P4/mmm", "cell": {"a": 4.275, "c": 6.103}, "sites": [["Ti", "1a", 0, 0, 0], ["Rh", "4i", 0, 0.5, 0.2526], ["Zn", "1b", 0, 0, 0.5], ["Zn", "1c", 0.5, 0.5, 0], ["Ga", "1d", 0.5, 0.5, 0.5]]}}, "notes_on_the_results": {"notes": ["The formation energy is relative to ω-Ti (lower in r²SCAN than its usual form), fcc Rh, hcp Zn and α-Ga.", "No lower state came from starting with parallel spins."]}, "run_times": {"relaxation_and_ground_state": ["The learned potential PET-MAD, first guess at the structure, which DFT may not use (8 atoms): 12 s on 4 vCPUs (AMD EPYC).", "r²SCAN single point, 5 runs (8 atoms): from 6 s (294 k-points, light settings) to 10 s (810 k-points) on 4 vCPUs (AMD EPYC), summing to 45 s.", "r²SCAN relaxation (8 atoms, 360 k-points, 5 steps): 12 s on 4 vCPUs (AMD EPYC).", "r²SCAN single point with band energies (8 atoms, 392 k-points, bands at 207 k-points): 13 s on 4 vCPUs (AMD EPYC).", "Together these used 5.5 vCPU-minutes."]}}